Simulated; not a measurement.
{"series": "A vacancy of O, in a stack of amorphous HfO₂ between W(110) electrodes, by its depth", "what_changes": "its depth", "about": "These values are gathered from the members' own records, and the series may have further members that aren't given here. A pair of members is compared in the methods that have both. The methods disagree on it if two put it in opposite orders, each by more than any stated margin, and it's otherwise too close to tell if one is within that margin. Signs are counted likewise. A percentage is null where the mean size is within the margin. Agreement between methods doesn't show that they're right.", "quantities": [{"quantity": "the formation energy at the electrode's Fermi level, with atoms from their elements, in eV", "methods_and_checks": ["Plane-wave PAW DFT, with waves that fade out about a cutoff of 510 eV and end at 561, a shifted 2×2×1 k-mesh and 0.2 eV of Gaussian smearing, extrapolated to none. The meta-GGA r²SCAN relaxed all the atoms, and so did the screened hybrid HSE06 for a defect that was put over 3.5 Å into the oxide. The other values, with the meta-GGA LAK's and the GGA PBEsol's, are single points on r²SCAN's structures. Each functional's last run had a search for lower electronic states, and a free spin unless a note says otherwise. A hybrid gives the oxide the widest gap of these, and is the least suited to the metal. Against 10 measured barriers for electrons, in stacks with stoichiometric interfaces, HSE06 was 1.34 eV off on average (42% of their size), mostly too low. That failed our check, as it did no better between like cases than predicting no change. Against 8 measured barriers for electrons, in stacks with oxidised interfaces, HSE06 was 0.80 eV off on average (25% of their size), mostly too low. That failed our check, as it did no better between like cases than predicting no change. A defect's shift of the barrier had the measured sign in 9 of 9 cases in HSE06, as a median over sites, though 7 of those medians were under 0.1 eV. No formation energy or size of a shift was checked. The members also differ in their sites' own bonding. The cell is neutral, so any charge on the defect comes from the electrodes, whose Fermi level sets it. Every value is for this cell's 8.8 × 10¹³ defects per cm², with no correction to a lone defect. Inside the oxide that density favours smaller charges, lowers a positive defect's levels and raises a negative one's. No value has vibrations or temperature. In r²SCAN this glass's bands lie about 0.3 eV lower in its middle than near its faces, which a charged defect feels, and which the given edges average out. "], "members": [{"member": "1.2 Å from the electrode's outer plane at interface 1, where O82 had three W and one Hf", "HSE06": 3.99, "LAK": 4.07, "r²SCAN": 4.28, "PBEsol": 4.16}, {"member": "4.1 Å from the electrode's outer plane at interface 1, in the amorphous HfO₂, where O131 had four Hf", "note": "In HSE06 the bonding also changed over 5 Å from the defect (W73–O197), which is particular to this model, and the bands' shifts include that dipole. Atoms there moved by up to 0.8 Å, so in another cell the energy could differ by half an eV or more.", "HSE06": 4.96, "LAK": 5.21, "r²SCAN": 5.25}, {"member": "5.8 Å from the electrode's outer plane at interface 1, in the amorphous HfO₂, where O115 had four Hf", "note": "Its charge state is 0 in HSE06, LAK and r²SCAN.", "HSE06": 5.85, "LAK": 5.88, "r²SCAN": 6.02}, {"member": "7.4 Å from the electrode's outer plane at interface 1, in the amorphous HfO₂, where O175 had three Hf", "note": "Its charge state is +2 in HSE06, LAK and r²SCAN. It's only metastable here: a relaxation in which the vacancy hopped or its surroundings rebonded gave a lower formation energy, of about 5.73 eV in r²SCAN. By a continuum model that is good to about a factor of two, with a charge of +2 its periodic copies raise the formation energy by roughly 0.2 eV, against a lone defect's between the same electrodes.", "HSE06": 5.64, "LAK": 5.91, "r²SCAN": 5.99}, {"member": "9.6 Å from the electrode's outer plane at interface 1, in the amorphous HfO₂, where O203 had two Hf", "note": "Its charge state is 0 in HSE06, LAK and r²SCAN. It's only metastable here: a relaxation in which the vacancy hopped or its surroundings rebonded gave a lower formation energy, of about 5.62 eV in r²SCAN. In LAK charge +1 is only 0.09 eV higher. In r²SCAN charge +1 is only 0.08 eV higher.", "HSE06": 6.38, "LAK": 6.44, "r²SCAN": 6.61}, {"member": "1.3 Å from the electrode's outer plane at interface 2, where O149 had three W and one Hf", "HSE06": 4.08, "LAK": 4.25, "r²SCAN": 4.29, "PBEsol": 4.12}], "agreement": {"margin": 0.05, "all methods": {"on_each_member's_sign": {"agree": 6, "disagree": 0}, "on_each_pair's_order": {"agree": 13, "disagree": 0, "too_close_to_tell": 2}}, "LAK against HSE06": {"on_each_member's_sign": {"agree": 6, "disagree": 0}, "on_each_pair's_order": {"agree": 14, "disagree": 0, "too_close_to_tell": 1}, "mean_difference": 0.143, "mean_absolute_difference_as_percent_of_the_mean_size": 2.8, "mean_absolute_difference_in_changes_between_members_as_percent_of_their_mean_size": 10.4}, "r²SCAN against HSE06": {"on_each_member's_sign": {"agree": 6, "disagree": 0}, "on_each_pair's_order": {"agree": 13, "disagree": 0, "too_close_to_tell": 2}, "mean_difference": 0.257, "mean_absolute_difference_as_percent_of_the_mean_size": 5.0, "mean_absolute_difference_in_changes_between_members_as_percent_of_their_mean_size": 6.7}, "PBEsol against HSE06": {"on_each_member's_sign": {"agree": 2, "disagree": 0}, "on_each_pair's_order": {"agree": 0, "disagree": 0, "too_close_to_tell": 1}, "mean_difference": 0.105, "mean_absolute_difference_as_percent_of_the_mean_size": 2.6, "mean_absolute_difference_in_changes_between_members_as_percent_of_their_mean_size": 144.4}}}, {"quantity": "the shift of the electron barrier at the nearer interface, in eV", "methods_and_checks": ["Plane-wave PAW DFT, with waves that fade out about a cutoff of 510 eV and end at 561, a shifted 2×2×1 k-mesh and 0.2 eV of Gaussian smearing, extrapolated to none. The meta-GGA r²SCAN relaxed all the atoms, and so did the screened hybrid HSE06 for a defect that was put over 3.5 Å into the oxide. The other values, with the meta-GGA LAK's and the GGA PBEsol's, are single points on r²SCAN's structures. Each functional's last run had a search for lower electronic states, and a free spin unless a note says otherwise. A hybrid gives the oxide the widest gap of these, and is the least suited to the metal. Against 10 measured barriers for electrons, in stacks with stoichiometric interfaces, HSE06 was 1.34 eV off on average (42% of their size), mostly too low. That failed our check, as it did no better between like cases than predicting no change. Against 8 measured barriers for electrons, in stacks with oxidised interfaces, HSE06 was 0.80 eV off on average (25% of their size), mostly too low. That failed our check, as it did no better between like cases than predicting no change. A defect's shift of the barrier had the measured sign in 9 of 9 cases in HSE06, as a median over sites, though 7 of those medians were under 0.1 eV. No formation energy or size of a shift was checked. The members also differ in their sites' own bonding. The cell is neutral, so any charge on the defect comes from the electrodes, whose Fermi level sets it. Every value is for this cell's 8.8 × 10¹³ defects per cm², with no correction to a lone defect. Inside the oxide that density favours smaller charges, lowers a positive defect's levels and raises a negative one's. No value has vibrations or temperature. In r²SCAN this glass's bands lie about 0.3 eV lower in its middle than near its faces, which a charged defect feels, and which the given edges average out. "], "members": [{"member": "1.2 Å from the electrode's outer plane at interface 1, where O82 had three W and one Hf", "HSE06": 0.08, "LAK": 0.09, "r²SCAN": 0.08, "PBEsol": 0.06}, {"member": "4.1 Å from the electrode's outer plane at interface 1, in the amorphous HfO₂, where O131 had four Hf", "note": "In HSE06 the bonding also changed over 5 Å from the defect (W73–O197), which is particular to this model, and the bands' shifts include that dipole. Atoms there moved by up to 0.8 Å, so in another cell the energy could differ by half an eV or more.", "HSE06": -0.26, "LAK": -0.3, "r²SCAN": -0.28}, {"member": "1.3 Å from the electrode's outer plane at interface 2, where O149 had three W and one Hf", "HSE06": 0.03, "LAK": 0.04, "r²SCAN": 0.03, "PBEsol": 0.03}], "agreement": {"margin": 0.02, "all methods": {"on_each_member's_sign": {"agree": 3, "disagree": 0}, "on_each_pair's_order": {"agree": 3, "disagree": 0}}, "LAK against HSE06": {"on_each_member's_sign": {"agree": 3, "disagree": 0}, "on_each_pair's_order": {"agree": 3, "disagree": 0}, "mean_difference": -0.00667, "mean_absolute_difference_as_percent_of_the_mean_size": 16.2, "mean_absolute_difference_in_changes_between_members_as_percent_of_their_mean_size": 14.7}, "r²SCAN against HSE06": {"on_each_member's_sign": {"agree": 3, "disagree": 0}, "on_each_pair's_order": {"agree": 3, "disagree": 0}, "mean_difference": -0.00667, "mean_absolute_difference_as_percent_of_the_mean_size": 5.4, "mean_absolute_difference_in_changes_between_members_as_percent_of_their_mean_size": 5.9}, "PBEsol against HSE06": {"on_each_member's_sign": {"agree": 2, "disagree": 0}, "on_each_pair's_order": {"agree": 1, "disagree": 0}, "mean_difference": -0.01, "mean_absolute_difference_as_percent_of_the_mean_size": 18.2, "mean_absolute_difference_in_changes_between_members_as_percent_of_their_mean_size": 40.0}}}]}